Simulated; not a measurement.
{"formula": "Zr3GeC", "space_group": "Cmcm", "property": "plasma frequency and Fermi velocity", "method": {"name": "r²SCAN", "program": "The DFT code and BoltzTraP2 26.3.1", "known_error": "In our tests on 28 metals, its plasma frequencies missed the measured ones by 13% in the median and were mostly too high, most of all in the magnets Fe and FeSn, at 1.7 and 2.6 times the measured."}, "notes": ["BoltzTraP2 interpolated the bands from 551 irreducible k-points. The sums over the Fermi surface are at 300 K, without spin–orbit coupling. The plasma frequency is Drude's, unscreened. All electrons are taken to have one mean free path λ, which isn't calculated. Correlations that make electrons heavier are left out."], "structure": {"cell": {"a": 3.513, "b": 11.264, "c": 8.856}, "sites": [["Zr", "4c", 0, 0.0567, 0.25], ["Zr", "8f", 0, 0.3702, 0.0506], ["Ge", "4c", 0, 0.7491, 0.25], ["C", "4a", 0, 0, 0]], "relaxed_in": "r²SCAN", "starting_structure": "a calculated one, made by putting other elements into a structure from the Materials Project or the Crystallography Open Database and relaxing it with the learned potential PET-OMat"}, "values": {"plasma_frequency_eV": 3.78, "rms_fermi_velocity_1e5_m_per_s": 4.45, "resistivity_times_mean_free_path_1e-16_ohm_m2": 15.7, "lowest_plasma_frequency_eV": 2.94, "highest_plasma_frequency_eV": 5.0, "resistivity_times_mean_free_path_along_best_axis_1e-16_ohm_m2": 9.33, "resistivity_times_mean_free_path_along_worst_axis_1e-16_ohm_m2": 25.3}, "ground_state": {"method": "r²SCAN", "program": "dft", "energy_above_hull_meV_per_atom": 0, "magnetic_order": "none"}, "notes_on_the_results": {"notes": ["The plasma frequency is 5.00 eV along a, 3.04 along c and 2.94 along b, with a root mean square of 3.78. On their own k-mesh, these sums have 0.48 states per eV and atom at the Fermi level.", "The resistivity times λ is 9.33 × 10⁻¹⁶ Ω m² along a, 22.7 along c and 25.3 along b, with a harmonic mean of 15.7."]}, "run_times": {"this_property": ["r²SCAN single point with band energies, 5 runs (10 atoms, 288 k-points): from 11 s (bands at 88 k-points) to 19 s (bands at 551 k-points) on 16 vCPUs (AMD EPYC), summing to 73 s.", "BoltzTraP2, band interpolation and Boltzmann transport, 3 runs (10 atoms, 6 bands): from 2 s (88 irreducible k-points) to 4 s (551 irreducible k-points) on 4 vCPUs (AMD EPYC), summing to 9 s.", "Together these used 20 vCPU-minutes."]}}